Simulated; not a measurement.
{"material": "Hf0.5Zr0.5O2 with Ge on 6.25% of the cation sites, as a (111) film at 0% biaxial strain", "series": ["Hf0.5Zr0.5O2 with 2 X on cation sites, in a cell of 32 formula units, as a (111) film at 0% strain: the element X changes", "Fluorite oxides with 2 Ge on cation sites, in a cell of 32 formula units, as a (111) film at 0% strain: the host changes", "Hf0.5Zr0.5O2 with n Ge on cation sites, in a cell of 32 formula units, as a (111) film at 0% strain: the number n changes", "Hf0.5Zr0.5O2 with 2 Ge on cation sites, in a cell of 32 formula units, as a (111) film: the strain changes"], "method": "Plane-wave PAW DFT in our DFT code, with static nuclei, in a neutral periodic cell of 32 formula units, Hf15Zr15Ge2O64. Structures were searched with the learned potential PET-MAD, which also proposed the steps, and relaxed on r²SCAN+rVV10's forces at the k-point (¼, ¼, ¼). Values in r²SCAN, PBEsol and LDA are each relaxed again in that functional, on its own lattice, and HSE06's are single points on the r²SCAN+rVV10 structures. Energies, gaps and charges are taken on four k-points that include Γ, after a search for lower electronic states, which also tries spin in the main method, and in the others if the gap is narrow. A gap is between the last filled and the first empty level there, a defect's included. The smooth cutoff is centred at 570 eV, or 510 eV in HSE06. The film is a bulk cell with no surfaces, whose plane is held at this strain from the same composition's stress-free polar phase (positive is tensile). It can stretch and shear out of that plane. The polar phase's long axis is a, its polar and spacer layers alternate along b, and its polar axis is c. Space groups are those of the pure oxides. The starting state was tested for a plateau by relaxing its atoms further, towards 0.001 eV/Å, and then its cell if they moved, and any fall of over 0.5 meV per formula unit was kept. The reversed states and any minimum on a route weren't tested so. The cations are in one fixed quasi-random arrangement. Coordinations are Hoppe's effective ones, with their weighted bond lengths. The dopants' and vacancies' sites aren't searched again in the reversed state, so it can differ in energy. Uniform reversal is a climbing elastic band on which the rows of anions along c are held in step, as is the ions' net shift along a and b. The atoms are otherwise free. A barrier is its top over the starting state. That top wasn't tested for a second unstable direction, so a lower way may lie beside it. The polarisation is half the charge that a reversal moves along c, by Berry phases. Those phases, and the images' and the reversed state's energies, are at (¼, ¼, ¼). The steepest slope is the field along c at which the band's own path would run downhill throughout. Nothing is relaxed in a field, so it only estimates the intrinsic coercive field. Real films switch by nuclei and moving walls, at lower fields. The free path holds no atoms, and its barrier depends on the cell's size. It was searched with PET-MAD, on which its way between the saddles rests. The other methods have only the saddle that is highest in the main one.", "known_errors": ["The checks against measurements give mean differences, for r²SCAN+rVV10 unless another method is named. Our marks were set beforehand. A value's is in brackets, and changes between compositions or stresses have to be within 50% of their size, with 80% going the right way.", "The polarisation by the tetragonal route, against spontaneous ones inferred from Y-doped HfO2 films: 12% off on 3 values (mark 20%). This met our marks.", "That polarisation, against √3 times the remanent one of (111) HfO2 films with Ce, Y or Zr: 2.1 times as large on 5 values (mark 20%); the changes are 46% off; 2 of 2 go the right way. This missed our marks. A remanent value counts only the part of a film that is polar and switches.", "The steepest slope of a uniform reversal's energy against its polarisation, on the route where it's least, against the coercive fields along c of (111) HfO2 films with Ce, Y or Zr: 7.7 times as large on 5 values (mark 50%). This missed our marks. Films switch by nuclei and moving walls.", "Barriers have no measured values. Other dopants weren't checked, nor the effects of vacancies or strain.", "VASP's r²SCAN+rVV10 differs by 4% on 22 barriers (of 74 meV per formula unit on average).", "In undoped crystals, on 24 barriers (of 106 meV per formula unit on average), the differences from the RPA are 5% for r²SCAN+rVV10, 7% for r²SCAN, 5% for PBEsol, 9% for LDA and 12% for HSE06.", "The free path is searched twice, the second time harder, and the lower sound one is kept. ", "Our DFT code warns that the Berry phases' mesh is coarse, but 2×2×4 k-points changed 15 polarisations by 0.3% at most.", "Another quasi-random arrangement of the dopants changed 48 uniform barriers by 11% on average, and 37 meV per formula unit at most."], "doubts": ["Some of these results are doubtful; see the notes after them."], "starting_state": {"r²SCAN+rVV10": {"a_b_c_A": [5.285, 5.01, 5.044], "angles_deg": [90.2, 90.0, 90.0], "volume_per_cation_site_A3": 33.39, "by_element": {"Ge": {"coordination": 5.6, "bond_A": 1.919, "bader_charge_e": 2.52}, "Hf": {"coordination": 6.5, "bond_A": 2.118, "bader_charge_e": 2.73}, "Zr": {"coordination": 6.6, "bond_A": 2.137, "bader_charge_e": 2.69}, "O": {"coordination": 3.2, "bond_A": 2.109, "bader_charge_e": -1.35}}, "mean_anion_shifts_from_fluorite_A": {"tetragonal_along_a": 0.385, "polar_along_c": 0.242, "antipolar_along_c": 0.272}, "mean_stress_in_the_plane_GPa": -0.5}, "gap_eV": {"r²SCAN+rVV10": 4.41, "HSE06": 5.56}}, "uniform_reversal": {"by the tetragonal structure": {"motion": "The threefold oxygens go back through their fluorite sites, and the same layers end polar.", "barrier_meV_per_formula_unit": {"r²SCAN+rVV10": 31.7, "r²SCAN": 29.9, "PBEsol": 32.3, "HSE06": 26.4}, "polarisation_uC_per_cm2": {"r²SCAN+rVV10": 44.8, "r²SCAN": 41.9, "PBEsol": 46.1, "LDA": 49.2}, "steepest_slope_as_a_field_there_and_back_MV_per_cm": {"r²SCAN+rVV10": [8.2, 8.9], "r²SCAN": [8.2, 8.3], "PBEsol": [8.5, 9.3], "LDA": [9.3, 9.2]}, "reversed_state's_energy_meV_per_formula_unit": {"r²SCAN+rVV10": 9.8, "r²SCAN": 9.6, "PBEsol": 8.7, "LDA": 9.3}, "r²SCAN+rVV10": {"tetragonal_minimum": "yes", "polarisation_normal_to_the_film_uC_per_cm2": 26.2, "anions'_mean_travel_against_the_cations_A": 0.483, "effective_charge_of_an_anion_over_that_travel_e": -1.93, "images": {"charge_switched_uC_per_cm2": [0.0, 5.9, 12.1, 19.6, 26.5, 34.5, 43.9, 54.1, 62.8, 70.9, 77.9, 83.9, 89.6], "energy_meV_per_formula_unit": [0.0, 5.3, 15.7, 20.8, 17.9, 10.2, 5.2, 12.8, 26.1, 32.0, 26.7, 15.7, 9.8], "largest_force_left_eV_per_A": 0.04}}, "top": {"r²SCAN+rVV10": {"a_b_c_A": [5.265, 5.047, 5.055], "angles_deg": [89.6, 90.1, 89.8], "volume_per_cation_site_A3": 33.58, "by_element": {"Ge": {"coordination": 4.0, "bond_A": 1.819, "bader_charge_e": 2.49}, "Hf": {"coordination": 6.2, "bond_A": 2.112, "bader_charge_e": 2.73}, "Zr": {"coordination": 6.3, "bond_A": 2.126, "bader_charge_e": 2.69}, "O": {"coordination": 2.9, "bond_A": 2.089, "bader_charge_e": -1.35}}, "mean_anion_shifts_from_fluorite_A": {"tetragonal_along_a": 0.351, "polar_along_c": -0.137, "antipolar_along_c": -0.129}, "mean_stress_in_the_plane_GPa": -0.4}, "gap_eV": {"r²SCAN+rVV10": 4.59, "HSE06": 5.74}}}, "with the layers changing roles": {"motion": "The spacer layers turn polar as the polar ones turn into spacers. Halfway is the Pbcn structure, or the tetragonal one where the antipolar shift vanishes.", "barrier_meV_per_formula_unit": {"r²SCAN+rVV10": 51.2, "r²SCAN": 31.2, "PBEsol": 50.7, "HSE06": 22.5}, "HSE06_along_the_band": {"about": "The r²SCAN+rVV10 top is image 6, where the start is 0. HSE06 was run on each inner image whose r²SCAN+rVV10 energy over the start is positive and exceeds 80% of HSE06's at that top, and its highest counts as its top. Its own path wasn't relaxed.", "energy_by_image_meV_per_formula_unit": {"2": 11.6, "3": 19.5, "4": 22.0, "5": 22.0, "6": 22.3, "7": 22.3, "8": 22.5, "9": 20.0, "10": 11.6}}, "another_way": "In r²SCAN+rVV10 this band keeps an antipolar shift halfway, as the Pbcn structure does. A second band to the same state, begun by the tetragonal structure, has a barrier of 32.6 meV per formula unit. So this route's other values aren't for the lowest way to that state.", "polarisation_uC_per_cm2": {"r²SCAN+rVV10": 44.5, "r²SCAN": 41.4, "PBEsol": 45.7, "LDA": 49.0}, "steepest_slope_as_a_field_there_and_back_MV_per_cm": {"r²SCAN+rVV10": [9.7, 10.0], "r²SCAN": [7.0, 7.7], "PBEsol": [9.7, 10.1]}, "reversed_state's_energy_meV_per_formula_unit": {"r²SCAN+rVV10": 0.1, "r²SCAN": 0.0, "PBEsol": -0.1, "LDA": 0.1}, "no_field": "In LDA the band takes another way, or is too irregular for one.", "antipolar_shift_near_halfway_A": {"r²SCAN+rVV10": 0.27, "r²SCAN": 0.3, "PBEsol": 0.27, "LDA": 0.02}, "r²SCAN+rVV10": {"polarisation_normal_to_the_film_uC_per_cm2": 26.0, "anions'_mean_travel_against_the_cations_A": 0.481, "effective_charge_of_an_anion_over_that_travel_e": -1.93, "images": {"charge_switched_uC_per_cm2": [0.0, 8.5, 17.4, 25.3, 31.8, 37.6, 44.3, 50.2, 56.4, 63.5, 71.6, 80.6, 88.9], "energy_meV_per_formula_unit": [0.0, 8.2, 25.2, 39.8, 47.4, 50.5, 51.5, 51.0, 48.5, 40.8, 25.5, 8.1, 0.1], "largest_force_left_eV_per_A": 0.03}}, "top": {"r²SCAN+rVV10": {"a_b_c_A": [5.461, 4.972, 5.121], "angles_deg": [89.7, 87.2, 88.4], "volume_per_cation_site_A3": 34.7, "by_element": {"Ge": {"coordination": 5.4, "bond_A": 1.9, "bader_charge_e": 2.54}, "Hf": {"coordination": 5.8, "bond_A": 2.083, "bader_charge_e": 2.73}, "Zr": {"coordination": 5.8, "bond_A": 2.103, "bader_charge_e": 2.69}, "O": {"coordination": 2.9, "bond_A": 2.076, "bader_charge_e": -1.35}}, "mean_anion_shifts_from_fluorite_A": {"tetragonal_along_a": 0.453, "polar_along_c": 0.002, "antipolar_along_c": 0.267}, "mean_stress_in_the_plane_GPa": -1.0}, "gap_eV": {"r²SCAN+rVV10": 4.67, "HSE06": 5.81}}}, "across the cation planes": {"motion": "The threefold oxygens go on through a plane of cations, by the Pbcm structure. That moves charge the opposite way to the other two routes.", "barrier_meV_per_formula_unit": {"r²SCAN+rVV10": 165.0, "r²SCAN": 182.9, "PBEsol": 162.9, "LDA": 156.3, "HSE06": 200.2}, "polarisation_uC_per_cm2": {"r²SCAN+rVV10": 77.1, "r²SCAN": 79.3, "PBEsol": 76.1, "LDA": 75.1}, "steepest_slope_as_a_field_there_and_back_MV_per_cm": {"r²SCAN+rVV10": [17.9, 19.2], "r²SCAN": [18.9, 20.4], "PBEsol": [17.4, 18.5], "LDA": [17.4, 18.8]}, "reversed_state's_energy_meV_per_formula_unit": {"r²SCAN+rVV10": 0.7, "r²SCAN": 0.1, "PBEsol": 0.5, "LDA": 1.1}, "r²SCAN+rVV10": {"polarisation_normal_to_the_film_uC_per_cm2": 45.1, "anions'_mean_travel_against_the_cations_A": 0.787, "effective_charge_of_an_anion_over_that_travel_e": -2.04, "images": {"charge_switched_uC_per_cm2": [0.0, 8.2, 20.1, 36.3, 55.9, 76.9, 99.5, 118.8, 134.4, 145.9, 154.3], "energy_meV_per_formula_unit": [0.0, 9.5, 48.1, 97.1, 142.7, 164.8, 142.1, 99.1, 47.7, 10.0, 0.7], "largest_force_left_eV_per_A": 0.04}}, "top": {"r²SCAN+rVV10": {"a_b_c_A": [5.271, 4.969, 4.993], "angles_deg": [91.2, 90.7, 90.6], "volume_per_cation_site_A3": 32.69, "by_element": {"Ge": {"coordination": 5.6, "bond_A": 1.947, "bader_charge_e": 2.47}, "Hf": {"coordination": 6.2, "bond_A": 2.119, "bader_charge_e": 2.72}, "Zr": {"coordination": 6.2, "bond_A": 2.133, "bader_charge_e": 2.68}, "O": {"coordination": 3.0, "bond_A": 2.097, "bader_charge_e": -1.34}}, "mean_anion_shifts_from_fluorite_A": {"tetragonal_along_a": 0.361, "polar_along_c": 0.627, "antipolar_along_c": 0.627}, "mean_stress_in_the_plane_GPa": 3.0}, "gap_eV": {"r²SCAN+rVV10": 4.09, "HSE06": 5.19}}}}, "easiest_uniform_route": {"r²SCAN+rVV10": "by the tetragonal structure or with the layers changing roles (within 2 meV)", "note": "r²SCAN+rVV10 counts the second band with the layers changing roles. The other methods have only the first bands."}, "lowest_free_path_found": {"search": "PET-MAD relaxed 14 paths, towards 3 reversed states. The one that was kept, by its r²SCAN+rVV10 top, began as the route with the layers changing roles, taken as a moving front. It has 1 high summit in PET-MAD, of which r²SCAN+rVV10 refined 1. No path began from the second, lower band with the layers changing roles, which might have led to a lower one.", "barrier_meV_per_formula_unit": {"r²SCAN+rVV10": 16.4, "r²SCAN": 14.9, "PBEsol": 18.5, "LDA": 17.5, "HSE06": 13.2}, "r²SCAN+rVV10": {"barrier_eV_per_cell": 0.52, "barrier_over_the_lowest_uniform_one": 0.52, "rows_of_oxygen_at_the_top": {"under a fifth of the way": 8, "on their way": 7, "over four fifths of the way": 1}}, "top": {"r²SCAN+rVV10": {"a_b_c_A": [5.259, 5.036, 5.062], "angles_deg": [89.7, 90.1, 90.0], "volume_per_cation_site_A3": 33.51, "by_element": {"Ge": {"coordination": 4.3, "bond_A": 1.824, "bader_charge_e": 2.51}, "Hf": {"coordination": 6.3, "bond_A": 2.112, "bader_charge_e": 2.73}, "Zr": {"coordination": 6.4, "bond_A": 2.135, "bader_charge_e": 2.7}, "O": {"coordination": 3.0, "bond_A": 2.094, "bader_charge_e": -1.35}}, "mean_anion_shifts_from_fluorite_A": {"tetragonal_along_a": 0.349, "polar_along_c": 0.139, "antipolar_along_c": 0.144}, "mean_stress_in_the_plane_GPa": -0.4}, "gap_eV": {"r²SCAN+rVV10": 4.59, "HSE06": 5.75}}}, "changes": {"from": "Hf0.5Zr0.5O2 with Ge on 6.25% of the cation sites, stress-free", "the barrier to uniform reversal by the tetragonal structure, in meV per formula unit": {"r²SCAN+rVV10": 1.8, "r²SCAN": 2.2, "PBEsol": 1.6, "LDA": 0.4, "HSE06": 1.7, "methods_agree_on_the_sign": "too close to tell"}, "the barrier to uniform reversal with the layers changing roles, in meV per formula unit": {"r²SCAN+rVV10": 0.3, "r²SCAN": 2.8, "PBEsol": -3.0, "HSE06": 5.8, "methods_agree_on_the_sign": "no among these, but there is no value in LDA", "note": "The other case's record lists a doubt on this."}, "the barrier to uniform reversal across the cation planes, in meV per formula unit": {"r²SCAN+rVV10": 6.5, "r²SCAN": 6.6, "PBEsol": 5.3, "LDA": 6.5, "HSE06": 3.8, "methods_agree_on_the_sign": "yes"}, "the barrier on the lowest free path found, in meV per formula unit": {"r²SCAN+rVV10": 0.9, "HSE06": 0.5, "methods_agree_on_the_sign": "too close to tell among these, but there is no value in r²SCAN, PBEsol and LDA", "note": "In the other case the free path's top may not be its true saddle."}, "the polarisation that reverses by the tetragonal structure, in μC/cm²": {"r²SCAN+rVV10": -0.1, "r²SCAN": -0.1, "PBEsol": 0.0, "LDA": 0.1, "methods_agree_on_the_sign": "too close to tell"}, "the polarisation that reverses across the cation planes, in μC/cm²": {"r²SCAN+rVV10": -0.1, "r²SCAN": 0.1, "PBEsol": 0.1, "LDA": 0.0, "methods_agree_on_the_sign": "too close to tell"}}, "r²SCAN+rVV10_structure_at_the_top_by_the_tetragonal_structure": {"cell_A": [[10.53, 0.058, 0.008], [-0.025, 10.093, 0.008], [-0.025, 0.058, 10.11]], "fractional_positions": {"Ge": "0.9974 0.9949 0.0210; 0.2569 0.5020 0.2728", "Hf": "0.9913 0.0087 0.5252; 0.0110 0.2410 0.7797; 0.9854 0.5064 0.5265; 0.0006 0.7523 0.2727; 0.2395 0.2521 0.5223; 0.2324 0.7433 0.5208; 0.5143 0.2466 0.2802; 0.5030 0.2491 0.7759; 0.4941 0.5093 0.0275; 0.4855 0.5000 0.5245; 0.5141 0.7458 0.2745; 0.7593 0.0115 0.7758; 0.7388 0.2473 0.0189; 0.7419 0.2429 0.5262; 0.7392 0.7470 0.0245", "Zr": "0.0071 0.2471 0.2649; 0.9889 0.5008 0.0239; 0.0116 0.7478 0.7795; 0.2619 0.0046 0.2761; 0.2594 0.0011 0.7759; 0.2485 0.2518 0.0316; 0.2557 0.5031 0.7782; 0.2479 0.7443 0.0294; 0.4932 0.0080 0.0240; 0.4863 0.0052 0.5260; 0.5064 0.7453 0.7706; 0.7612 0.9974 0.2711; 0.7593 0.4988 0.2764; 0.7584 0.5079 0.7746; 0.7407 0.7480 0.5297", "O": "0.1614 0.1357 0.1683; 0.1017 0.1323 0.4101; 0.1438 0.1210 0.6593; 0.0981 0.1032 0.9203; 0.0848 0.3554 0.1101; 0.1697 0.3792 0.3630; 0.0798 0.3563 0.6172; 0.1661 0.3462 0.8653; 0.1566 0.6171 0.1730; 0.0835 0.6404 0.4179; 0.1411 0.6178 0.6576; 0.1082 0.6137 0.9106; 0.0829 0.8682 0.1117; 0.1614 0.8643 0.3680; 0.0820 0.8599 0.6213; 0.1745 0.8455 0.8645; 0.4049 0.1465 0.1456; 0.3539 0.1301 0.4017; 0.3921 0.1397 0.6484; 0.3523 0.1336 0.8992; 0.3293 0.4147 0.1357; 0.4155 0.3764 0.3849; 0.3317 0.3939 0.6283; 0.4105 0.3865 0.8875; 0.4062 0.6543 0.1353; 0.3349 0.6145 0.3861; 0.3898 0.6398 0.6377; 0.3564 0.6332 0.8945; 0.3325 0.9046 0.1163; 0.4140 0.8806 0.3757; 0.3285 0.8952 0.6189; 0.4213 0.8936 0.8710; 0.6543 0.1149 0.1407; 0.6051 0.1077 0.3933; 0.6428 0.1132 0.6446; 0.6038 0.1193 0.8921; 0.5852 0.3629 0.1298; 0.6673 0.3539 0.3770; 0.5809 0.3574 0.6266; 0.6600 0.3665 0.8792; 0.6491 0.6143 0.1460; 0.5951 0.6087 0.3960; 0.6406 0.6149 0.6472; 0.6047 0.6193 0.8978; 0.5879 0.8621 0.1243; 0.6677 0.8519 0.3705; 0.5815 0.8567 0.6195; 0.6713 0.8619 0.8719; 0.9150 0.1048 0.1333; 0.8526 0.1401 0.3869; 0.8944 0.1401 0.6422; 0.8498 0.1532 0.8843; 0.8410 0.3698 0.1326; 0.9209 0.3962 0.3717; 0.8260 0.3978 0.6178; 0.9170 0.3993 0.8661; 0.8999 0.6200 0.1539; 0.8441 0.6355 0.3982; 0.8924 0.6384 0.6519; 0.8569 0.6426 0.8999; 0.8401 0.8659 0.1392; 0.9154 0.8957 0.3792; 0.8342 0.8962 0.6286; 0.9233 0.9078 0.8853"}}, "notes_on_the_results": {"doubts": ["In LDA the band with the layers changing roles settled on another way than in r²SCAN+rVV10, so its top (31.9 meV per formula unit) isn't counted as this route's barrier.", "The free path's top lies at 0.81 eV a cell in PET-MAD and 0.53 in r²SCAN+rVV10, where an atom has moved 0.67 Å from the path. So the search is a poor guide here, and it wasn't tested that this saddle still joins the two states."]}, "run_times": ["tighter r²SCAN+rVV10 relaxations of the phases in our DFT code, 6 runs (96 atoms): 50 to 114 s each on 8 vCPUs (AMD EPYC, Intel Xeon).", "one route's r²SCAN+rVV10 relaxations and elastic bands in our DFT code, with starts and steps from PET-MAD, 4 runs (96 atoms): 483 to 1,862 s each on 8 vCPUs (AMD EPYC, Intel Xeon).", "a search for paths with PET-MAD, and its r²SCAN+rVV10 saddles in our DFT code, 2 runs (96 atoms): 1,003 to 2,359 s each on 16 vCPUs (AMD EPYC).", "r²SCAN+rVV10 single points in our DFT code, with a search for lower electronic states and Bader charges (96 atoms): 1,573 s on 8 vCPUs (Intel Xeon).", "the phases, bands and saddle relaxed again in r²SCAN, in our DFT code, with steps from PET-MAD (96 atoms): 2,610 s on 8 vCPUs (Intel Xeon).", "tighter r²SCAN relaxations of the phases in our DFT code (96 atoms): 283 s on 8 vCPUs (Intel Xeon).", "r²SCAN single points in our DFT code, with a search for lower electronic states (96 atoms): 1,921 s on 8 vCPUs (Intel Xeon).", "the phases, bands and saddle relaxed again in PBEsol, in our DFT code, with steps from PET-MAD (96 atoms): 2,574 s on 8 vCPUs (Intel Xeon).", "tighter PBEsol relaxations of the phases in our DFT code (96 atoms): 755 s on 8 vCPUs (Intel Xeon).", "PBEsol single points in our DFT code, with a search for lower electronic states (96 atoms): 175 s on 8 vCPUs (Intel Xeon).", "the phases, bands and saddle relaxed again in LDA, in our DFT code, with steps from PET-MAD (96 atoms): 1,660 s on 8 vCPUs (Intel Xeon).", "tighter LDA relaxations of the phases in our DFT code (96 atoms): 514 s on 8 vCPUs (Intel Xeon).", "LDA single points in our DFT code, with a search for lower electronic states (96 atoms): 351 s on 8 vCPUs (Intel Xeon).", "HSE06 single points in our DFT code, with a search for lower electronic states (96 atoms): 3,626 s on 16 vCPUs (AMD EPYC).", "r²SCAN+rVV10 single points in our DFT code, with a search for lower electronic states and Berry phases (96 atoms): 2,267 s on 8 vCPUs (Intel Xeon).", "r²SCAN single points in our DFT code, with a search for lower electronic states and Berry phases (96 atoms): 2,182 s on 8 vCPUs (AMD EPYC).", "PBEsol single points in our DFT code, with a search for lower electronic states and Berry phases (96 atoms): 708 s on 8 vCPUs (Intel Xeon).", "LDA single points in our DFT code, with a search for lower electronic states and Berry phases (96 atoms): 668 s on 8 vCPUs (Intel Xeon).", "r²SCAN+rVV10 single points in our DFT code, with a search for lower electronic states (96 atoms): 132 s on 8 vCPUs (AMD EPYC).", "HSE06 single points in our DFT code, with a search for lower electronic states (96 atoms): 78 s on one H100."]}